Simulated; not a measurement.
{"formula": "Ca3PtCu", "space_group": "Pmmn", "property": "orbital make-up of the electronic states", "method": {"name": "r²SCAN, with Löwdin's projections of the states", "program": "our DFT code", "known_error": "In our tests on 61 crystals, our DFT code and VASP agreed within 0.05 eV on a centre and 1 point on a share nine times in ten, but another choice of orbitals often changes a share by 10 to 60% of itself, and typically moves a centre by 0.1 eV, or by 0.3 for an early metal's d and 0.7 for a metal's p."}, "notes": ["Our DFT code projects the states on free atoms' orbitals, made orthogonal by Löwdin's method, and our own script averages over energy, so counts and shares are approximate.", "A shell's centre is the mean energy of the middle 80% of its filled states, over all its element's atoms, and its marks are the means around their 10% and 90% points. Its count includes its share of the bonds, so a formally empty shell has one too.", "Energies are from the Fermi level, and states are counted down to −12 eV. A shell may have gaps between its marks, so its centre is a mean and needn't be a level. Weight in a distant band can pull a mark far out, and the centre too.", "Densities of states are of both spins, and are converged to about 5%, except beside narrow peaks and in dips. Those at the Fermi level are averaged over about 0.1 eV, so beside a steep edge they take in its tail.", "The empty d shell of Ca is projected on for the shares, and not for the counts.", "The d shell of Ca is wide enough to take in part of the neighbours' states, so its weight at the Fermi level can be too high.", "These states are calculated without spin–orbit coupling, which would split Pt 5d."], "caution": "Some of these results are doubtful; see the notes after them.", "values": {"filled_shells": {"Pt 5d": {"electrons_per_atom": 9.5, "centre_eV": -3.23, "lower_mark_eV": -3.9, "upper_mark_eV": -2.3}, "Cu 3d": {"electrons_per_atom": 9.9, "centre_eV": -2.91, "lower_mark_eV": -3.7, "upper_mark_eV": -2.4}}, "states_at_the_fermi_level_per_eV_per_atom": 0.49, "mean_states_per_eV_per_atom_in_ranges_from_the_fermi_level": {"−1.5 to 0 eV": 0.38, "−0.3 to 0 eV": 0.42, "0 to 0.3 eV": 0.6, "0 to 1.5 eV": 0.85}, "shares_at_the_fermi_level_percent": {"Ca 3d": 48, "Pt 5d": 5, "Cu 3d": 2, "the rest": 45}, "states_at_the_fermi_level_per_eV_per_atom_of_its_element": {"Ca 3d": 0.39, "Pt 5d": 0.12, "Cu 3d": 0.052}}, "structure": {"origin_choice": 2, "cell": {"a": 4.299, "b": 9.099, "c": 6.574}, "sites": [["Ca", "2a", 0.25, 0.25, 0.2337], ["Ca", "4e", 0.25, 0.0536, 0.7236], ["Pt", "2b", 0.25, 0.75, 0.4636], ["Cu", "2b", 0.25, 0.75, 0.0829]], "relaxed_in": "r²SCAN", "starting_structure": "a calculated one from the Alexandria database"}, "ground_state": {"method": "r²SCAN", "program": "our DFT code", "energy_above_hull_meV_per_atom": 73, "magnetic_order": "none"}, "notes_on_the_results": {"notes": ["Within 1.5 eV of the Fermi level the density of states, per eV and atom and averaged over about 0.1 eV, is highest (1.26) at +1.35 eV. Within 1.5 eV of the Fermi level it is lowest (0.28) at the lower end of that range.", "The rest of the states lies in shells that aren't named, such as most elements' outer s, or in no orbital, as between the atoms. At the Fermi level it is so large that the named shells are a poor description. Most metals' empty p shells aren't projected on, so their neighbours' counts and shares take in part of that weight."]}, "run_times": {"this_property": ["Our DFT code, r²SCAN single point with density of states, 2 runs (10 atoms, 192 k-points, 1,200-point k-mesh for the density of states): 34 to 38 s each on 16 vCPUs.", "Of these, the runs added for the analysis of the shells (methods run: r²SCAN) used 10 vCPU-minutes.", "Of these, the runs added for the analysis of the Fermi level (methods run: r²SCAN) used 9.1 vCPU-minutes.", "A calculation may also rest on runs that weren't added for it."]}}